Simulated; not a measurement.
{"material": "amorphous SiO₂/largely crystalline HfO₂ with an oxide layer of 50% La and 50% Sm", "family": "dipole layers between amorphous silica and largely crystalline hafnia", "design": {"dopant": "La", "codopant": "Sm", "share": 50}, "added_cations_1e14_per_cm2": {"La": 3.63, "Sm": 3.63}, "method": "Learned potentials made this structure. NEP89 quenched the two films, and PET-MAD relaxed them, and then, with every mass set to 25 u, melted the middle of the stack at 5000 K, held it at 3200 K for 4.5 ps, cooled it to 1400 K in 9 ps and then to 100 K, and relaxed it. r²SCAN in our DFT code at 500 eV (PAW, Γ point, dipole correction) then relaxed it for up to 12 steps, towards 0.12 eV/Å. Atoms tagged 0 stayed where the potentials put them, and those tagged 2 moved as one body. The undoped stacks' and crystalline oxides' values were calculated beforehand in our DFT code, with the same PAW files. A threshold shift is the vacuum step of a blank, which is the same stack with a layer of HfO₂, less this stack's. The learned potential is poor for open 4f shells, so it melted Y in place of Sm, and only the DFT relaxation tells the two apart. There Sm is trivalent, with its 4f electrons held in the core, so their levels are left out of the gap.", "check_against_measurements": "This method missed its check: for six elements, differences between mean shifts were 0.32 V off, where 0.25 was allowed and predicting no change gives 0.44. That supports a large change's direction, and not its size. The other quantities are unchecked. No measured shift was compared for Sm.", "limits": "There is no silicon channel, gate metal or fixed charge, and the layer was put at the interface by hand. The potentials have no explicit long-range electrostatics. PET-MAD's energies favour large dipoles more than r²SCAN's do, so it probably exaggerates differences between layers. The slab's free faces can set its gap. The melt's height is fixed by an assumed volume for each oxide, which the added thickness mostly repeats.", "note": "This is one small glass. Its step scatters from glass to glass by 0.6 to 1.2 V, depending on the layer, so only the mean of many is a prediction. A state's shares are as our DFT code divides it among the atoms, and another division would give other shares.", "caution": "Some of these results are doubtful; see the notes after them.", "zero_of_the_shifts": "The blank only adds HfO₂ to HfO₂, which should shift nothing, yet its vacuum step lies 0.26 ± 0.05 V from that of the stack with no layer, for an unknown cause. So the zero of these shifts is unsure by about that much, and those from the blank were mostly more negative than the measured ones.", "threshold_shift_of_all_cells_V": {"mean": -0.546, "standard_error": 0.072, "cells": 128, "mean_from_the_stack_with_no_layer": -0.282}, "r2SCAN": {"vacuum_step_hafnia_less_silica_eV": -1.181, "slab_gap_eV": 3.993, "highest_filled_state_shares": {"Si": 0.01, "O": 0.94, "Hf": 0.01, "Sm": 0.02, "La": 0.03}, "lowest_empty_state_shares": {"Si": 0.04, "O": 0.54, "Hf": 0.11, "Sm": 0.19, "La": 0.11}, "threshold_shift_V": -0.223, "largest_force_left_eV_per_angstrom": 0.182, "dopants": {"La": {"effective_coordination_number": 5.15, "oxygen_bond_angstrom": 2.403, "share_of_its_oxygens_on_Si": 0.59, "share_of_its_oxygens_on_Hf": 0.41}, "Sm": {"effective_coordination_number": 4.85, "oxygen_bond_angstrom": 2.294, "share_of_its_oxygens_on_Si": 0.5, "share_of_its_oxygens_on_Hf": 0.39}}, "Si_O_Si_bridges": 40, "oxygens_on_one_Si": 16, "O_O_bonds": 0}, "structure_from_the_learned_potentials": {"cell_angstrom": [10.5, 10.5, 29.0], "elements": "Si O Si O O Si Si O Si O O O O Si O Si O O O O Si O Si O O Si Si Si O O O O Si O O Si O O O Si O O O Si O Si O O O O O O O Si Si O O O O O O O Si Si Si O Si O O Si O O O Hf O O O Hf Hf O Hf O O O O O O O O O O Hf O O O Hf O O O Hf O O O O O Hf O O O Hf O Hf O Hf Hf O Hf O O O O O Hf Hf O Hf Hf O O O Hf O Hf Hf O O Hf O O O Hf O Hf Hf O O O Sm O Sm La La Sm La La Sm O O O O O O O O", "tags": "00001100011011111111101000011110101011010100110101001100111000000000110012211121221212212221111111212211222122122122121112221111221221122122211111111111111111111111", "positions_angstrom": [[4.75, 7.036, 8.514], [2.42, 5.132, 5.768], [0.911, 1.338, 6.033], [9.968, 1.146, 5.264], [8.668, 0.771, 11.87], [7.473, 5.768, 9.242], [4.015, 5.354, 6.146], [6.361, 6.863, 8.724], [9.177, 10.267, 5.697], [10.498, 8.274, 9.946], [6.073, 0.165, 11.621], [8.077, 5.046, 7.867], [1.931, 4.112, 12.693], [4.556, 0.461, 11.052], [8.591, 6.438, 10.111], [0.491, 8.332, 11.492], [0.541, 4.129, 10.361], [9.088, 9.771, 17.878], [4.638, 0.831, 9.455], [2.295, 8.72, 9.066], [1.666, 4.724, 9.295], [4.184, 5.686, 7.755], [3.122, 8.409, 10.39], [8.884, 2.545, 7.979], [4.571, 6.675, 5.358], [6.017, 2.934, 6.121], [1.333, 4.062, 6.362], [7.25, 1.18, 11.173], [1.847, 1.887, 14.391], [7.771, 0.381, 16.017], [3.803, 9.556, 11.203], [9.097, 10.41, 7.337], [3.377, 7.284, 15.255], [2.568, 8.235, 5.377], [3.746, 1.471, 11.921], [8.727, 3.839, 7.006], [0.501, 9.923, 11.906], [7.169, 1.235, 9.55], [7.56, 3.459, 5.916], [9.223, 10.129, 16.256], [10.188, 4.301, 6.368], [6.887, 2.595, 11.886], [1.618, 2.688, 5.527], [0.97, 7.788, 8.73], [1.148, 6.209, 8.826], [10.211, 0.72, 11.29], [4.386, 8.223, 7.454], [0.682, 1.898, 11.714], [6.209, 0.022, 7.373], [9.945, 0.658, 9.716], [0.701, 8.116, 7.195], [10.209, 9.089, 5.177], [2.981, 4.902, 10.147], [0.624, 3.515, 11.91], [6.171, 10.5, 5.743], [0.667, 1.459, 7.633], [6.687, 4.769, 10.407], [10.347, 7.536, 12.662], [4.22, 7.281, 10.04], [5.818, 1.536, 5.282], [7.659, 10.104, 5.167], [1.819, 3.884, 7.883], [4.148, 8.184, 5.831], [5.887, 1.155, 8.482], [1.2, 8.951, 5.891], [4.926, 4.071, 5.728], [9.696, 1.158, 8.223], [5.078, 9.391, 5.242], [9.035, 2.527, 18.046], [6.254, 4.113, 11.841], [1.77, 10.483, 5.903], [5.759, 2.565, 7.692], [6.404, 5.986, 18.15], [4.195, 2.544, 23.409], [0.194, 9.548, 21.82], [6.654, 4.286, 20.148], [9.287, 4.39, 19.661], [5.189, 9.532, 19.716], [6.861, 7.794, 22.306], [9.271, 7.837, 19.65], [4.197, 6.043, 23.408], [3.052, 0.795, 23.83], [9.322, 0.798, 19.939], [5.494, 7.792, 23.778], [1.086, 6.436, 17.964], [0.197, 6.046, 21.82], [5.445, 9.546, 21.822], [6.58, 0.796, 20.231], [0.242, 4.294, 23.775], [7.971, 2.544, 22.017], [7.973, 6.044, 22.015], [0.987, 2.422, 16.096], [7.317, 4.171, 16.196], [8.906, 6.116, 17.752], [4.138, 4.284, 19.446], [5.202, 5.913, 19.755], [6.459, 2.476, 18.202], [4.101, 0.992, 19.601], [8.301, 4.294, 23.828], [10.493, 6.059, 19.612], [5.442, 2.545, 21.822], [3.053, 7.795, 23.83], [0.282, 4.181, 15.819], [6.547, 7.842, 20.063], [0.192, 2.543, 21.818], [9.446, 2.543, 23.405], [3.05, 4.295, 23.833], [10.238, 0.88, 15.857], [5.492, 4.293, 23.778], [9.449, 9.543, 23.408], [2.663, 0.786, 16.457], [9.446, 6.043, 23.405], [0.245, 0.795, 23.777], [7.803, 4.267, 18.214], [1.61, 4.294, 22.304], [2.723, 9.545, 22.018], [2.494, 0.609, 18.423], [5.445, 6.044, 21.821], [8.585, 6.348, 14.64], [1.357, 2.358, 18.125], [6.824, 8.01, 16.375], [8.303, 0.796, 23.833], [4.197, 9.544, 23.407], [6.86, 0.794, 22.307], [5.493, 1.794, 14.725], [10.415, 9.521, 19.72], [7.621, 7.722, 18.233], [4.692, 4.118, 12.171], [2.72, 2.545, 22.02], [2.724, 6.043, 22.018], [5.227, 2.665, 19.77], [5.493, 0.796, 23.78], [1.609, 0.794, 22.303], [2.552, 7.785, 18.38], [3.872, 9.497, 18.114], [7.972, 9.545, 22.024], [1.611, 7.794, 22.304], [1.288, 9.445, 18.178], [8.302, 7.791, 23.832], [0.244, 7.796, 23.776], [6.859, 4.294, 22.304], [1.329, 7.8, 20.188], [7.836, 0.916, 18.594], [0.029, 2.693, 19.67], [1.336, 0.735, 20.168], [1.766, 7.3, 14.992], [2.087, 7.741, 11.481], [3.7, 2.62, 13.597], [9.958, 8.892, 15.556], [3.224, 5.682, 12.082], [8.851, 5.875, 12.329], [1.545, 9.887, 14.729], [6.622, 6.07, 15.322], [7.592, 2.564, 14.668], [5.396, 10.082, 16.086], [10.37, 6.344, 15.89], [6.885, 4.753, 13.208], [9.761, 3.818, 12.691], [3.768, 8.877, 14.931], [4.264, 6.297, 14.291], [6.528, 9.747, 18.258], [3.654, 7.009, 16.838], [1.207, 4.332, 20.201], [4.03, 7.575, 19.741]]}, "structure_after_r2SCAN": {"cell_angstrom": [10.5, 10.5, 29.0], "elements": "Si O Si O O Si Si O Si O O O O Si O Si O O O O Si O Si O O Si Si Si O O O O Si O O Si O O O Si O O O Si O Si O O O O O O O Si Si O O O O O O O Si Si Si O Si O O Si O O O Hf O O O Hf Hf O Hf O O O O O O O O O O Hf O O O Hf O O O Hf O O O O O Hf O O O Hf O Hf O Hf Hf O Hf O O O O O Hf Hf O Hf Hf O O O Hf O Hf Hf O O Hf O O O Hf O Hf Hf O O O Sm O Sm La La Sm La La Sm O O O O O O O O", "tags": "00001100011011111111101000011110101011010100110101001100111000000000110012211121221212212221111111212211222122122122121112221111221221122122211111111111111111111111", "positions_angstrom": [[4.75, 7.036, 8.514], [2.42, 5.132, 5.768], [0.911, 1.338, 6.033], [9.968, 1.146, 5.264], [8.66, 0.835, 11.866], [7.478, 5.786, 9.206], [4.015, 5.354, 6.146], [6.361, 6.863, 8.724], [9.177, 10.267, 5.697], [10.467, 8.295, 9.904], [6.089, 0.168, 11.607], [8.077, 5.046, 7.867], [1.874, 4.106, 12.719], [4.568, 0.508, 11.076], [8.61, 6.495, 10.026], [0.469, 8.321, 11.434], [0.524, 4.171, 10.385], [9.213, 10.0, 17.649], [4.643, 0.887, 9.478], [2.274, 8.772, 9.023], [1.68, 4.719, 9.304], [4.184, 5.686, 7.755], [3.125, 8.48, 10.331], [8.884, 2.545, 7.979], [4.571, 6.675, 5.358], [6.017, 2.934, 6.121], [1.333, 4.062, 6.362], [7.238, 1.202, 11.144], [1.851, 1.775, 14.143], [7.993, 0.748, 15.884], [3.804, 9.604, 11.17], [9.097, 10.41, 7.337], [3.504, 7.682, 14.934], [2.568, 8.235, 5.377], [3.789, 1.485, 12.008], [8.727, 3.839, 7.006], [0.403, 9.908, 11.884], [7.186, 1.21, 9.522], [7.56, 3.459, 5.916], [9.392, 10.406, 16.057], [10.188, 4.301, 6.368], [6.867, 2.641, 11.769], [1.618, 2.688, 5.527], [0.97, 7.788, 8.73], [1.171, 6.218, 8.85], [10.172, 0.735, 11.249], [4.386, 8.223, 7.454], [0.71, 1.873, 11.616], [6.209, 0.022, 7.373], [9.917, 0.612, 9.694], [0.701, 8.116, 7.195], [10.209, 9.089, 5.177], [2.998, 4.884, 10.143], [0.62, 3.478, 11.906], [6.171, 10.5, 5.743], [0.667, 1.459, 7.633], [6.696, 4.811, 10.357], [10.409, 7.449, 12.593], [4.196, 7.317, 10.017], [5.818, 1.536, 5.282], [7.659, 10.104, 5.167], [1.819, 3.884, 7.883], [4.148, 8.184, 5.831], [5.887, 1.155, 8.482], [1.2, 8.951, 5.891], [4.926, 4.071, 5.728], [9.696, 1.158, 8.223], [5.078, 9.391, 5.242], [9.102, 2.936, 17.784], [6.237, 4.15, 11.776], [1.77, 10.483, 5.903], [5.759, 2.565, 7.692], [6.513, 6.387, 17.804], [4.288, 2.955, 23.081], [0.288, 9.958, 21.493], [6.734, 4.7, 19.833], [9.377, 4.803, 19.402], [5.285, 9.946, 19.397], [6.954, 8.204, 21.978], [9.419, 8.215, 19.419], [4.291, 6.453, 23.08], [3.145, 1.205, 23.503], [9.448, 1.172, 19.599], [5.587, 8.203, 23.45], [1.211, 6.89, 17.627], [0.29, 6.457, 21.492], [5.539, 9.957, 21.494], [6.694, 1.201, 19.909], [0.336, 4.704, 23.447], [8.064, 2.954, 21.689], [8.067, 6.455, 21.687], [1.18, 2.699, 15.831], [7.487, 4.475, 15.984], [9.049, 6.487, 17.512], [4.25, 4.706, 19.092], [5.304, 6.332, 19.417], [6.554, 2.85, 17.914], [4.204, 1.388, 19.372], [8.395, 4.705, 23.5], [10.612, 6.451, 19.28], [5.536, 2.956, 21.494], [3.147, 8.206, 23.502], [0.434, 4.42, 15.454], [6.663, 8.22, 19.762], [0.285, 2.954, 21.49], [9.54, 2.954, 23.077], [3.144, 4.705, 23.505], [10.471, 1.097, 15.756], [5.586, 4.704, 23.45], [9.543, 9.954, 23.081], [3.178, 1.955, 16.31], [9.54, 6.454, 23.078], [0.338, 1.206, 23.45], [7.897, 4.647, 17.969], [1.703, 4.705, 21.977], [2.817, 9.956, 21.69], [2.671, 1.114, 18.105], [5.539, 6.454, 21.493], [8.567, 6.549, 14.349], [1.31, 2.688, 17.859], [7.069, 8.422, 16.106], [8.397, 1.207, 23.505], [4.29, 9.955, 23.079], [6.953, 1.205, 21.979], [5.843, 1.844, 14.533], [10.587, 9.929, 19.387], [7.803, 8.126, 17.995], [4.697, 4.178, 12.172], [2.814, 2.956, 21.692], [2.818, 6.454, 21.69], [5.318, 3.08, 19.447], [5.587, 1.206, 23.452], [1.703, 1.204, 21.975], [2.654, 8.255, 18.032], [3.99, 9.98, 17.753], [8.065, 9.955, 21.696], [1.705, 8.205, 21.976], [1.446, 9.939, 17.769], [8.396, 8.202, 23.504], [0.338, 8.206, 23.448], [6.953, 4.705, 21.976], [1.479, 8.251, 19.835], [7.942, 1.296, 18.275], [0.072, 3.098, 19.381], [1.494, 1.098, 19.853], [1.937, 7.496, 14.553], [2.073, 7.846, 11.415], [3.885, 2.654, 13.783], [9.998, 9.168, 15.244], [3.152, 5.774, 12.134], [8.873, 5.829, 12.167], [1.498, 10.062, 14.23], [6.6, 6.387, 15.198], [7.929, 2.865, 14.495], [5.63, 10.358, 15.777], [10.464, 6.639, 15.511], [6.936, 4.795, 13.099], [9.719, 3.687, 12.682], [3.764, 9.299, 14.638], [4.461, 6.708, 14.032], [6.653, 10.113, 17.985], [3.791, 7.444, 16.517], [1.308, 4.737, 19.862], [4.158, 8.016, 19.37]]}, "notes_on_the_results": {"known_limit": "Where our DFT code holds a lanthanide's 4f shell in the core, it uses pslibrary's PAW files with an added f projector. That projector was set by agreement with VASP, so a repeat in VASP isn't wholly independent. "}, "run_times": ["melt and quench of 2 cells with the learned potential PET-MAD, 64 runs (164 atoms): 2,513 to 6,662 s each on 4 vCPUs (AMD EPYC, Intel Xeon).", "r²SCAN relaxation in our DFT code, 128 runs (164 atoms): 166 to 1,082 s each on 16 vCPUs (AMD EPYC, Intel Xeon).", "HSE06 single point in our DFT code, 4 runs (164 atoms): 564 to 1,004 s each on 16 vCPUs (AMD EPYC, Intel Xeon)."]}